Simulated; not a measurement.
{"material": "amorphous SiO₂/largely crystalline HfO₂ with an oxide layer of 75% Ra and 25% Y", "family": "dipole layers between amorphous silica and largely crystalline hafnia", "design": {"dopant": "Ra", "codopant": "Y", "share": 25}, "added_cations_1e14_per_cm2": {"Ra": 5.44, "Y": 1.81}, "method": "Learned potentials made this structure. NEP89 quenched the two films, and PET-MAD relaxed them, and then, with every mass set to 25 u, melted the middle of the stack at 5000 K, held it at 3200 K for 4.5 ps, cooled it to 1400 K in 9 ps and then to 100 K, and relaxed it. r²SCAN at 500 eV (PAW, Γ point, dipole correction) then relaxed it for up to 12 steps, towards 0.12 eV/Å. Atoms tagged 0 stayed where the potentials put them, and those tagged 2 moved as one body. The undoped stacks' and crystalline oxides' values were calculated beforehand in the DFT code, with the same PAW files. A threshold shift is the vacuum step of a blank, which is the same stack with a layer of HfO₂, less this stack's.", "check_against_measurements": "This method missed its check: for six elements, differences between mean shifts were 0.32 V off, where 0.25 was allowed and predicting no change gives 0.44. That supports a large change's direction, and not its size. The other quantities are unchecked. No measured shift was compared for Ra. Measured with Y alone, in other stacks: −0.14 V for 0.1 nm of its oxide, and −0.22 V for 0.7 nm (Zheng et al., IEEE Transactions on Electron Devices, 2022).", "limits": "There is no silicon channel, gate metal or fixed charge, and the layer was put at the interface by hand. The potentials have no explicit long-range electrostatics. PET-MAD's energies favour large dipoles more than r²SCAN's do, so it probably exaggerates differences between layers. The slab's free faces can set its gap. The melt's height is fixed by an assumed volume for each oxide, which the added thickness mostly repeats.", "note": "This is one small glass. Its step scatters from glass to glass by 0.6 to 1.2 V, depending on the layer, so only the mean of many is a prediction. A state's shares are as the DFT code divides it among the atoms, and another division would give other shares.", "zero_of_the_shifts": "The blank only adds HfO₂ to HfO₂, which should shift nothing, yet its vacuum step lies 0.26 ± 0.05 V from that of the stack with no layer, for an unknown cause. So the zero of these shifts is unsure by about that much, and those from the blank were mostly more negative than the measured ones.", "threshold_shift_of_all_cells_V": {"mean": -0.952, "standard_error": 0.089, "cells": 128, "mean_from_the_stack_with_no_layer": -0.687}, "r2SCAN": {"vacuum_step_hafnia_less_silica_eV": -1.281, "slab_gap_eV": 3.627, "highest_filled_state_shares": {"O": 0.95, "Si": 0.03, "Hf": 0.01, "Ra": 0.02, "Y": 0.0}, "lowest_empty_state_shares": {"O": 0.51, "Si": 0.0, "Hf": 0.48, "Ra": 0.01, "Y": 0.0}, "threshold_shift_V": -0.394, "largest_force_left_eV_per_angstrom": 0.118, "dopants": {"Ra": {"effective_coordination_number": 6.25, "oxygen_bond_angstrom": 2.805, "share_of_its_oxygens_on_Si": 0.31, "share_of_its_oxygens_on_Hf": 0.75}, "Y": {"effective_coordination_number": 4.51, "oxygen_bond_angstrom": 2.174, "share_of_its_oxygens_on_Si": 0.56, "share_of_its_oxygens_on_Hf": 0.44}}, "Si_O_Si_bridges": 42, "oxygens_on_one_Si": 12, "O_O_bonds": 0}, "structure_from_the_learned_potentials": {"cell_angstrom": [10.5, 10.5, 30.0], "elements": "O O O Si O O O Si Si Si O O O O Si O O O O O O O O O O Si Si O O O Si Si O Si O O Si O O O Si Si Si O Si O O Si O O O O O O O O Si O Si O O Si Si O Si O Si Si O Si O O O Hf O O Hf O O Hf O O O Hf O O Hf Hf Hf O O Hf Hf O O O Hf Hf O O O O O O O Hf O Hf Hf Hf O O O O O O O Hf O O Hf O O Hf O Hf O O O Hf Hf O Hf O O O O O O O O Hf Hf O O O O Ra Ra O Ra O Y O O Ra Ra Y Ra O O", "tags": "10011101101011011000001010011010111000100000101001110010001011000011011122122111111212222111221121222212211112121222111122112111111121211222212111111111111111111", "positions_angstrom": [[10.28, 2.533, 13.319], [8.244, 7.063, 5.312], [1.873, 1.411, 7.131], [3.759, 4.28, 12.334], [1.173, 6.681, 12.617], [2.441, 6.287, 10.294], [1.326, 9.439, 7.4], [7.192, 6.674, 10.865], [10.211, 2.884, 9.68], [7.905, 9.722, 8.608], [8.371, 0.783, 13.011], [9.821, 8.393, 6.59], [6.733, 5.962, 12.26], [2.668, 3.598, 13.25], [4.308, 3.884, 6.521], [10.437, 9.247, 14.734], [5.915, 1.477, 12.529], [9.495, 9.501, 8.937], [7.973, 9.884, 5.397], [5.726, 4.216, 5.797], [7.394, 2.097, 5.664], [3.8, 10.243, 7.626], [7.804, 3.22, 12.242], [7.485, 3.846, 7.714], [7.287, 5.727, 9.526], [7.238, 3.66, 6.101], [0.405, 1.994, 6.881], [1.19, 3.2, 10.115], [5.878, 3.057, 10.299], [1.698, 5.361, 7.867], [6.815, 0.308, 13.227], [2.68, 9.256, 8.248], [3.597, 3.833, 10.788], [3.124, 9.794, 11.189], [9.649, 1.856, 10.9], [7.784, 0.582, 7.727], [1.443, 4.853, 6.337], [3.001, 4.612, 5.826], [5.287, 3.899, 12.836], [8.394, 4.509, 5.322], [8.338, 4.94, 8.572], [3.43, 1.327, 7.521], [1.965, 6.646, 8.806], [0.536, 7.417, 8.864], [6.044, 9.221, 10.917], [4.382, 4.26, 8.124], [9.306, 4.202, 9.627], [0.031, 8.687, 7.993], [7.431, 8.528, 7.569], [2.299, 9.669, 9.783], [4.663, 10.041, 10.81], [6.634, 9.436, 12.422], [0.649, 3.451, 6.244], [0.347, 5.81, 5.534], [7.092, 9.975, 9.944], [4.195, 2.248, 6.434], [9.213, 5.822, 5.849], [9.158, 5.789, 7.476], [6.258, 2.927, 11.875], [9.852, 1.128, 6.0], [3.742, 5.91, 12.536], [9.589, 8.756, 15.973], [8.248, 0.815, 6.173], [3.086, 7.684, 8.188], [8.273, 8.459, 6.154], [10.147, 2.132, 8.276], [2.519, 6.833, 11.808], [4.447, 3.306, 9.478], [3.798, 1.894, 8.993], [9.037, 2.157, 12.408], [3.039, 8.355, 11.938], [5.886, 7.678, 10.549], [9.217, 1.043, 22.412], [5.294, 9.88, 23.113], [1.41, 3.974, 16.288], [4.02, 2.737, 24.31], [5.493, 6.2, 22.8], [8.006, 9.786, 20.232], [5.628, 9.368, 21.145], [2.024, 4.199, 20.508], [10.18, 2.042, 17.653], [9.676, 7.857, 21.846], [4.075, 9.549, 16.277], [2.913, 7.763, 24.057], [5.314, 6.683, 20.158], [1.125, 4.413, 22.617], [5.387, 2.667, 22.77], [7.847, 1.0, 23.948], [0.456, 6.409, 22.6], [8.137, 7.023, 18.793], [4.25, 0.815, 19.489], [5.905, 8.913, 15.814], [2.673, 4.416, 23.92], [3.474, 9.718, 24.505], [9.098, 3.919, 22.171], [7.263, 6.974, 21.731], [0.055, 2.611, 22.877], [2.182, 0.792, 20.149], [6.093, 8.149, 23.602], [6.942, 5.988, 24.297], [3.88, 4.32, 22.274], [6.408, 4.386, 22.393], [2.457, 2.651, 19.129], [8.807, 9.521, 23.91], [1.219, 8.358, 23.147], [8.013, 6.466, 16.778], [2.038, 0.124, 18.226], [3.856, 9.639, 18.234], [4.441, 2.913, 18.786], [8.068, 7.622, 23.472], [0.353, 10.282, 20.427], [9.216, 2.67, 24.43], [5.417, 7.815, 14.326], [1.542, 2.746, 24.482], [1.644, 6.172, 24.361], [1.197, 0.754, 22.942], [5.894, 9.484, 18.558], [4.613, 5.906, 17.597], [9.978, 7.18, 16.456], [0.402, 4.742, 19.508], [10.305, 9.85, 22.348], [3.947, 7.79, 22.398], [2.883, 9.244, 20.232], [6.234, 0.616, 20.159], [6.231, 0.057, 24.688], [5.772, 5.941, 13.99], [3.442, 4.923, 19.126], [8.89, 4.712, 17.309], [7.204, 5.435, 15.213], [3.485, 7.386, 20.408], [0.141, 3.887, 17.699], [7.412, 1.616, 18.846], [7.979, 4.314, 23.795], [3.419, 7.573, 18.3], [6.51, 0.939, 22.383], [5.561, 2.612, 20.574], [2.406, 0.384, 12.1], [6.741, 2.753, 24.278], [9.372, 6.046, 23.808], [3.897, 0.941, 22.434], [4.098, 6.028, 24.319], [6.867, 8.118, 19.982], [2.773, 1.136, 24.081], [1.184, 2.402, 21.096], [6.483, 0.134, 14.789], [8.503, 7.523, 11.046], [5.815, 4.379, 18.057], [10.13, 8.923, 12.061], [1.771, 6.189, 15.07], [9.693, 9.637, 17.328], [7.79, 4.372, 20.005], [4.545, 2.096, 17.046], [1.508, 2.318, 11.97], [4.338, 5.517, 15.673], [6.062, 7.214, 17.088], [0.23, 7.72, 19.071], [1.911, 1.327, 15.894], [9.303, 0.514, 18.906], [6.91, 2.64, 16.145], [1.862, 6.35, 21.014], [7.975, 8.406, 15.761]]}, "structure_after_r2SCAN": {"cell_angstrom": [10.5, 10.5, 30.0], "elements": "O O O Si O O O Si Si Si O O O O Si O O O O O O O O O O Si Si O O O Si Si O Si O O Si O O O Si Si Si O Si O O Si O O O O O O O O Si O Si O O Si Si O Si O Si Si O Si O O O Hf O O Hf O O Hf O O O Hf O O Hf Hf Hf O O Hf Hf O O O Hf Hf O O O O O O O Hf O Hf Hf Hf O O O O O O O Hf O O Hf O O Hf O Hf O O O Hf Hf O Hf O O O O O O O O Hf Hf O O O O Ra Ra O Ra O Y O O Ra Ra Y Ra O O", "tags": "10011101101011011000001010011010111000100000101001110010001011000011011122122111111212222111221121222212211112121222111122112111111121211222212111111111111111111", "positions_angstrom": [[10.31, 2.553, 13.256], [8.244, 7.063, 5.312], [1.873, 1.411, 7.131], [3.816, 4.248, 12.357], [1.166, 6.608, 12.527], [2.492, 6.24, 10.252], [1.326, 9.439, 7.4], [7.159, 6.716, 10.756], [10.229, 2.9, 9.669], [7.905, 9.722, 8.608], [8.441, 0.748, 12.918], [9.821, 8.393, 6.59], [6.751, 5.962, 12.127], [2.792, 3.474, 13.275], [4.308, 3.884, 6.521], [10.699, 8.98, 14.622], [5.968, 1.466, 12.508], [9.495, 9.501, 8.937], [7.973, 9.884, 5.397], [5.726, 4.216, 5.797], [7.394, 2.097, 5.664], [3.8, 10.243, 7.626], [7.845, 3.205, 12.194], [7.485, 3.846, 7.714], [7.244, 5.732, 9.447], [7.238, 3.66, 6.101], [0.405, 1.994, 6.881], [1.211, 3.218, 10.093], [5.895, 3.04, 10.269], [1.698, 5.361, 7.867], [6.887, 0.29, 13.176], [2.68, 9.256, 8.248], [3.621, 3.812, 10.804], [3.1, 9.772, 11.199], [9.673, 1.848, 10.848], [7.784, 0.582, 7.727], [1.443, 4.853, 6.337], [3.001, 4.612, 5.826], [5.362, 3.902, 12.803], [8.394, 4.509, 5.322], [8.338, 4.94, 8.572], [3.43, 1.327, 7.521], [1.965, 6.646, 8.806], [0.536, 7.417, 8.864], [6.021, 9.237, 10.886], [4.382, 4.26, 8.124], [9.315, 4.216, 9.622], [0.031, 8.687, 7.993], [7.431, 8.528, 7.569], [2.289, 9.666, 9.779], [4.636, 10.063, 10.84], [6.653, 9.427, 12.373], [0.649, 3.451, 6.244], [0.347, 5.81, 5.534], [7.028, 10.015, 9.893], [4.195, 2.248, 6.434], [9.213, 5.822, 5.849], [9.158, 5.789, 7.476], [6.298, 2.914, 11.842], [9.852, 1.128, 6.0], [3.735, 5.874, 12.533], [9.812, 8.63, 15.877], [8.248, 0.815, 6.173], [3.086, 7.684, 8.188], [8.273, 8.459, 6.154], [10.147, 2.132, 8.276], [2.528, 6.777, 11.767], [4.455, 3.302, 9.48], [3.798, 1.894, 8.993], [9.077, 2.146, 12.352], [3.028, 8.31, 11.902], [5.832, 7.706, 10.476], [9.505, 0.945, 22.231], [5.581, 9.782, 22.932], [1.663, 4.26, 16.209], [4.307, 2.639, 24.13], [5.78, 6.103, 22.619], [8.323, 9.668, 19.952], [5.96, 9.284, 20.964], [2.216, 4.1, 20.301], [10.563, 2.009, 17.39], [9.968, 7.768, 21.678], [4.278, 9.532, 16.167], [3.201, 7.665, 23.876], [5.582, 6.577, 20.064], [1.413, 4.315, 22.436], [5.674, 2.569, 22.589], [8.134, 0.903, 23.767], [0.743, 6.312, 22.419], [8.369, 6.863, 18.648], [4.58, 0.705, 19.324], [6.14, 8.902, 15.805], [2.96, 4.318, 23.739], [3.762, 9.62, 24.324], [9.392, 3.834, 22.005], [7.564, 6.89, 21.55], [0.342, 2.514, 22.696], [2.486, 0.688, 20.036], [6.38, 8.051, 23.421], [7.229, 5.89, 24.117], [4.167, 4.222, 22.094], [6.695, 4.288, 22.212], [2.817, 2.548, 19.072], [9.095, 9.424, 23.73], [1.506, 8.26, 22.966], [8.204, 6.365, 16.642], [2.302, 0.083, 18.132], [4.059, 9.546, 18.11], [4.758, 2.861, 18.676], [8.356, 7.524, 23.291], [0.645, 10.18, 20.276], [9.503, 2.572, 24.249], [5.626, 7.817, 14.308], [1.83, 2.648, 24.301], [1.931, 6.074, 24.18], [1.485, 0.656, 22.761], [6.143, 9.358, 18.318], [4.81, 5.794, 17.409], [10.159, 7.053, 16.385], [0.618, 4.655, 19.285], [10.592, 9.753, 22.168], [4.234, 7.692, 22.218], [3.176, 9.121, 20.099], [6.568, 0.514, 19.945], [6.518, -0.04, 24.507], [5.901, 5.942, 13.929], [3.702, 4.845, 19.003], [8.969, 4.55, 17.085], [7.392, 5.403, 15.03], [3.739, 7.237, 20.231], [0.294, 3.902, 17.451], [7.744, 1.522, 18.64], [8.267, 4.216, 23.614], [3.627, 7.46, 18.135], [6.798, 0.841, 22.203], [5.911, 2.498, 20.412], [2.355, 0.35, 12.103], [7.028, 2.655, 24.097], [9.659, 5.948, 23.627], [4.184, 0.843, 22.253], [4.386, 5.931, 24.138], [7.146, 8.012, 19.789], [3.06, 1.039, 23.9], [1.333, 2.298, 20.865], [6.644, 0.123, 14.75], [8.445, 7.607, 10.855], [6.063, 4.339, 17.896], [10.19, 8.897, 11.978], [1.984, 6.559, 15.0], [9.98, 9.541, 17.196], [8.013, 4.333, 19.834], [4.792, 2.113, 16.916], [1.546, 2.329, 11.952], [4.508, 5.463, 15.493], [6.259, 7.101, 16.971], [0.46, 7.685, 18.956], [2.463, 1.556, 15.76], [9.685, 0.503, 18.687], [7.255, 2.654, 16.029], [2.092, 6.245, 20.826], [8.19, 8.359, 15.68]]}, "run_times": ["melt and quench of 2 cells with the learned potential PET-MAD, 64 runs (161 atoms): 4,298 to 8,013 s each on 4 vCPUs (AMD EPYC).", "r²SCAN relaxation, 128 runs (161 atoms): 317 to 2,439 s each on 16 vCPUs (AMD EPYC, Intel Xeon).", "HSE06 single point, 4 runs (161 atoms): 705 to 939 s each on 16 vCPUs (AMD EPYC, Intel Xeon)."]}